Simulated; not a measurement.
{"series": "Ta(CH3NCH2)* → Ta* + CH3NCH2*, on the clean faces of conductors", "what_changes": "the face", "about": "These values are gathered from the members' own records, and the series may have further members that aren't given here. A pair of members is compared in the methods that have both. The methods disagree on it if two put it in opposite orders, each by more than any stated margin, and it's otherwise too close to tell if one is within that margin. Signs are counted likewise. A percentage is null where the mean size is within the margin. Agreement between methods doesn't show that they're right.", "quantities": [{"quantity": "the reaction's energy, in eV", "methods_and_checks": ["Plane-wave PAW DFT. rev-vdW-DF2 made the structures and vibrations, from starts that learned potentials proposed, and r²SCAN+rVV10, optB88-vdW and RPBE are single points on those structures. optB88-vdW is close kin to rev-vdW-DF2, so their agreement shows little, and RPBE has no dispersion, so it binds large fragments too weakly. A star marks what is adsorbed. Each fragment is alone in its cell on a clean face, where a film that grows is crowded and rough. Energies are electronic, with no zero-point energy unless they say so. Against 9 binding energies of H, O and small molecules on Ru, Rh and Ir, derived from measurements, the mean absolute error was 0.33 eV (29% of the mean size) in rev-vdW-DF2, 0.49 (43%) in r²SCAN+rVV10, 0.33 (29%) in optB88-vdW and 0.29 (25%) in RPBE. In rev-vdW-DF2, all of them were too strong. RPBE's error is mostly that of NH₃ and two alkanes, which it binds too weakly or not at all. In rev-vdW-DF2, 7 differences between them of over 0.2 eV (0.61 on average) were 25% off, and 100% had the right sign. So rev-vdW-DF2 missed our pass mark (0.2 eV and 25%, with differences under 50% off and 85% right in sign). Trends between faces are barely tested. No measured case had a halogen, a precursor or a large ligand, or was on Mo or a compound. In all 26 whole reactions that were checked against tabulated enthalpies (of metal halides, carbonyls and RuO₄), all four methods put the way from the gaseous precursor to the film too far uphill, by a mean 1.6 to 1.9 eV a molecule (47% to 57% of the mean size). Their spread doesn't show this error, and how it's shared among the steps is unknown."], "members": [{"member": "Al₃Ta(110)", "rev-vdW-DF2": 1.1, "r²SCAN+rVV10": 1.26, "optB88-vdW": 1.06, "RPBE": 1.18}, {"member": "TaSi₂(10-12)", "rev-vdW-DF2": 0.74, "r²SCAN+rVV10": 0.78, "optB88-vdW": 0.75, "RPBE": 1.1}, {"member": "ε-TaN(10-11)", "rev-vdW-DF2": 0.3, "r²SCAN+rVV10": 0.35, "optB88-vdW": 0.29, "RPBE": 0.73}], "agreement": {"margin": 0.05, "all methods but RPBE": {"on_each_member's_sign": {"agree": 3, "disagree": 0}, "on_each_pair's_order": {"agree": 3, "disagree": 0}}, "all methods": {"on_each_member's_sign": {"agree": 3, "disagree": 0}, "on_each_pair's_order": {"agree": 3, "disagree": 0}}, "r²SCAN+rVV10 against rev-vdW-DF2": {"on_each_member's_sign": {"agree": 3, "disagree": 0}, "on_each_pair's_order": {"agree": 3, "disagree": 0}, "mean_difference": 0.0833, "mean_absolute_difference_as_percent_of_the_mean_size": 11.7, "mean_absolute_difference_in_changes_between_members_as_percent_of_their_mean_size": 15.0}, "optB88-vdW against rev-vdW-DF2": {"on_each_member's_sign": {"agree": 3, "disagree": 0}, "on_each_pair's_order": {"agree": 3, "disagree": 0}, "mean_difference": -0.0133, "mean_absolute_difference_as_percent_of_the_mean_size": 2.8, "mean_absolute_difference_in_changes_between_members_as_percent_of_their_mean_size": 6.3}, "RPBE against rev-vdW-DF2": {"on_each_member's_sign": {"agree": 3, "disagree": 0}, "on_each_pair's_order": {"agree": 3, "disagree": 0}, "mean_difference": 0.29, "mean_absolute_difference_as_percent_of_the_mean_size": 40.7, "mean_absolute_difference_in_changes_between_members_as_percent_of_their_mean_size": 43.8}}}, {"quantity": "the barrier, as the rise from the reactants to the highest of them, the top and the products, in eV", "methods_and_checks": ["Plane-wave PAW DFT. rev-vdW-DF2 made the structures and vibrations, from starts that learned potentials proposed, and r²SCAN+rVV10, optB88-vdW and RPBE are single points on those structures. optB88-vdW is close kin to rev-vdW-DF2, so their agreement shows little, and RPBE has no dispersion, so it binds large fragments too weakly. A star marks what is adsorbed. Each fragment is alone in its cell on a clean face, where a film that grows is crowded and rough. Energies are electronic, with no zero-point energy unless they say so. Against 15 barriers of small molecules on Ru, Rh, Ir and NiAl, derived from measurements (three are those of functionals that match molecular beams, one of them RPBE), the mean absolute error was 0.41 eV (46% of the mean size) in rev-vdW-DF2, 0.50 (55%) in r²SCAN+rVV10, 0.35 (39%) in optB88-vdW and 0.16 (18%) in RPBE. On average rev-vdW-DF2 put the 7 from the gas 0.56 eV (77%) too low, the 5 splittings on the surface 0.29 eV (31%) too low and the 3 recombinations 0.28 eV (22%) too high. In rev-vdW-DF2, 29 differences between them of over 0.2 eV (0.87 on average) were 58% off, and 86% had the right sign. So rev-vdW-DF2 missed our pass mark (0.2 eV and 25%, with differences under 50% off and 85% right in sign). RPBE met it. Trends between faces are barely tested. No measured case had a halogen, a precursor or a large ligand, or was on Mo or a silicide. In all 26 whole reactions that were checked against tabulated enthalpies (of metal halides, carbonyls and RuO₄), all four methods put the way from the gaseous precursor to the film too far uphill, by a mean 1.6 to 1.9 eV a molecule (47% to 57% of the mean size). Their spread doesn't show this error, and how it's shared among the steps is unknown."], "members": [{"member": "Al₃Ta(110)", "rev-vdW-DF2": 1.6, "r²SCAN+rVV10": 1.79, "optB88-vdW": 1.55, "RPBE": 1.44}, {"member": "TaSi₂(10-12)", "rev-vdW-DF2": 1.8, "r²SCAN+rVV10": 1.88, "optB88-vdW": 1.77, "RPBE": 2.1}, {"member": "ε-TaN(10-11)", "rev-vdW-DF2": 1.43, "r²SCAN+rVV10": 1.54, "optB88-vdW": 1.37, "RPBE": 1.61}], "agreement": {"margin": 0.05, "all methods but RPBE": {"on_each_member's_sign": {"agree": 3, "disagree": 0}, "on_each_pair's_order": {"agree": 3, "disagree": 0}}, "all methods": {"on_each_member's_sign": {"agree": 3, "disagree": 0}, "on_each_pair's_order": {"agree": 2, "disagree": 1}}, "r²SCAN+rVV10 against rev-vdW-DF2": {"on_each_member's_sign": {"agree": 3, "disagree": 0}, "on_each_pair's_order": {"agree": 3, "disagree": 0}, "mean_difference": 0.127, "mean_absolute_difference_as_percent_of_the_mean_size": 7.9, "mean_absolute_difference_in_changes_between_members_as_percent_of_their_mean_size": 29.7}, "optB88-vdW against rev-vdW-DF2": {"on_each_member's_sign": {"agree": 3, "disagree": 0}, "on_each_pair's_order": {"agree": 3, "disagree": 0}, "mean_difference": -0.0467, "mean_absolute_difference_as_percent_of_the_mean_size": 2.9, "mean_absolute_difference_in_changes_between_members_as_percent_of_their_mean_size": 8.1}, "RPBE against rev-vdW-DF2": {"on_each_member's_sign": {"agree": 3, "disagree": 0}, "on_each_pair's_order": {"agree": 2, "disagree": 1}, "mean_difference": 0.107, "mean_absolute_difference_as_percent_of_the_mean_size": 13.3, "mean_absolute_difference_in_changes_between_members_as_percent_of_their_mean_size": 124.3}}}]}